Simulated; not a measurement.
{"formula": "GeNb3Te6", "space_group": "Pnma", "property": "relaxed structure and formation energy", "method": {"name": "r²SCAN+rVV10", "program": "dft", "known_error": "On layered crystals in our tests, it missed measured formation enthalpies by 0.08 eV per atom and volumes by 1.9% on average. Its competing phases and elements may have used any of our builds. Put on one zero, their energies agreed within 0.13 meV per atom in nine of ten, but about one magnetic run in fifty ended in another state."}, "notes": ["A learned potential took the relaxation's first steps, and DFT finished it. No distortion of lower symmetry was looked for, except any that an order of spins or orbitals brings, so the crystal may be unstable against one.", "The values with spin–orbit coupling rest on a further run, with no atom moved and the spins started along c. All the others leave it out.", "The hull is built from a list of measured and predicted phases of these elements, in the same method. Most of those were relaxed by a learned potential and then loosely by DFT, which in a few left the potential's cell as it was.", "In our tests the cohesive energies of 22 transition metals missed by 0.4 eV per atom on average, and a compound carries its elements' errors in proportion.", "The states at the Fermi level are averaged over about 0.1 eV.", "A label such as Nb1 counts that element's sites, in the structure's order.", "The formation energy is relative to diamond Ge, bcc Nb and trigonal Te.", "Our list of phases has no other structure of this formula, so none was compared."], "caution": "Some of these results are doubtful; see the notes after them.", "values": {"formation_energy_eV_per_atom": -0.55, "energy_above_hull_meV_per_atom": 0, "cohesive_energy_eV_per_atom": 4.49, "band_gap_eV": 0.0, "states_at_fermi_level_per_eV_per_atom": 0.32, "unenhanced_sommerfeld_coefficient_mJ_per_K2_per_mol_of_atoms": 0.76, "density_g_per_cm3": 6.96, "volume_Å3_per_atom": 26.63, "magnetic_order": "antiferromagnetic", "kind_of_order_is_decided_in_this_method": false, "net_moment_μB_per_formula_unit": 0.0, "formation_energy_with_spin_orbit_eV_per_atom": -0.544, "band_gap_with_spin_orbit_eV": 0.0, "states_at_fermi_level_with_spin_orbit_per_eV_per_atom": 0.33, "dimensions_of_bonding": 2, "is_polar": false, "nearest_neighbours_Å": {"Ge–Nb": 2.75, "Nb–Te": 2.76, "Ge–Te": 2.77}, "neighbours": {"Ge": "4 Nb at 2.75 to 2.87 Å and 4 Te (2 at 2.77 and 2 at 2.81 Å)", "Nb1": "6 Te (2 at 2.80, 2 at 2.83 and 2 at 2.88 Å), 1 Ge at 2.87 Å and 2 Nb at 3.47 and 3.53 Å [NbTe₆ trigonal prism]", "Nb2": "1 Ge at 2.75 Å, 6 Te (2 at 2.76, 2 at 2.84 and 2 at 2.96 Å) and 3 Nb (1 at 2.92, 1 at 3.47 and 1 at 3.53 Å) [NbTe₆ trigonal prism]", "Nb3": "6 Te (2 at 2.82, 2 at 2.84 and 2 at 2.96 Å), 2 Ge at 2.84 and 2.86 Å and 3 Nb (1 at 2.92 and 2 at 3.56 Å) [NbTe₆ trigonal prism]", "Te1 and Te3": "1 Ge at 2.77 to 2.81 Å, 3 Nb at 2.82 to 2.96 Å and 1 Te at 3.36 Å", "Te2": "3 Nb (1 at 2.76, 1 at 2.80 and 1 at 2.83 Å)"}, "lowest_mixture_of_other_formulas": [{"formula": "GeNb2Te4", "space_group": "P2_1/c", "share_of_atoms": 0.7, "formation_energy_eV_per_atom": -0.55, "structure_is_from": "the Materials Project"}, {"formula": "NbTe2", "space_group": "C2/m", "share_of_atoms": 0.3, "formation_energy_eV_per_atom": -0.547, "structure_is_from": "the Materials Project"}], "energy_above_that_mixture_meV_per_atom": -1}, "structure": {"cell": {"a": 6.479, "b": 14.146, "c": 11.623}, "sites": [["Ge", "4c", 0.0747, 0.25, 0.0753], ["Nb", "4c", 0.1732, 0.25, 0.8342], ["Nb", "4c", 0.1948, 0.25, 0.5306], ["Nb", "4c", 0.4658, 0.25, 0.186], ["Te", "8d", 0.138, 0.6208, 0.4947], ["Te", "8d", 0.1475, 0.6178, 0.1814], ["Te", "8d", 0.2122, 0.6175, 0.8408]], "relaxed_in": "r²SCAN+rVV10", "before_relaxation": {"source": "a calculated one from the Materials Project", "space_group": "Pnma", "cell": {"a": 6.524, "b": 14.604, "c": 11.714}, "sites": [["Ge", "4c", 0.0753, 0.25, 0.0755], ["Nb", "4c", 0.1728, 0.25, 0.8345], ["Nb", "4c", 0.1966, 0.25, 0.5301], ["Nb", "4c", 0.4658, 0.25, 0.1861], ["Te", "8d", 0.1362, 0.6248, 0.4946], ["Te", "8d", 0.1476, 0.6218, 0.1818], ["Te", "8d", 0.2132, 0.6213, 0.8407]]}}, "notes_on_the_results": {"notes": ["Through its 4 Te, Ge shares edges with 6 Nb. Through its 6 Te, Nb1 shares edges with 1 Ge and 6 Nb. Through its 6 Te, Nb2 shares a face with 1 Nb, and edges with 2 Ge and 4 Nb. Through its 6 Te, Nb3 shares a face with 1 Nb, and edges with 3 Ge and 4 Nb.", "The strongest bonds, judged by their lengths, form layers, and the shortest contact between those is Te–Te at 3.86 Å.", "The relaxed crystal is itself among the listed phases, one from the Materials Project, and the Materials Project or the COD lists a sample in its space group.", "The magnetic order is undecided, since the lowest states are too close to rank with confidence. Only some starts reach its moments, and DFT often gives such a metal moments that the real one lacks, so this one's may not be real.", "In its magnetic order, a distortion shifts atoms by up to 0.01 Å, which is averaged out in the structure that is given."]}, "run_times": {"relaxation_and_ground_state": ["The learned potential PET-MAD, first guess at the structure, which DFT may not use (40 atoms): 15 s on 4 vCPUs (Intel Xeon).", "r²SCAN+rVV10 single point (40 atoms, 8 k-points, spin-polarised): 1.9 min on 4 vCPUs (Intel Xeon 6975P-C).", "r²SCAN+rVV10 relaxation, 3 runs (40 atoms): from 60 s (96 k-points, 5 steps) to 5.7 min (40 k-points, spin-polarised, 9 steps) on 16 vCPUs (AMD EPYC), summing to 10 min.", "r²SCAN+rVV10 single point, 16 runs (light settings): from 19 s (40 atoms, 54 k-points) to 5.7 min (80 atoms, 24 k-points, spin-polarised) on 16 vCPUs (AMD EPYC), summing to 34 min.", "r²SCAN+rVV10 relaxation, 3 runs: from 52 s (40 atoms, 96 k-points, 2 steps) to 12 min (80 atoms, 48 k-points, spin-polarised, 4 steps) on 16 vCPUs (AMD EPYC), summing to 23 min.", "r²SCAN+rVV10 single point with band energies (80 atoms, 48 k-points, bands at 60 k-points, spin-polarised): 20 min on 16 vCPUs (AMD EPYC).", "r²SCAN+rVV10 single point with density of states (80 atoms, 12 k-points, 96-point k-mesh for the density of states, spin-polarised): 6.0 min on 16 vCPUs (AMD EPYC).", "r²SCAN+rVV10+SOC single point with density of states (80 atoms, 12 k-points, 96-point k-mesh for the density of states): 23 min on 16 vCPUs (AMD EPYC).", "Together these used 31 vCPU-hours."]}}